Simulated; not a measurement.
{"formula": "RbCoOs2O8", "space_group": "C2/m", "property": "electric field gradients and quadrupole couplings", "method": {"name": "r²SCAN+U (U = 2.3 eV on Co)", "program": "dft", "known_error": "These runs use the DFT code's usual PAW data, as the ground state did."}, "notes": ["The gradients are for atoms at rest. Vzz is the tensor's principal value of largest size. A coupling is the size of eQVzz/h, for the isotope's tabulated quadrupole moment Q (Stone, IAEA, INDC(NDS)-0833, 2021). A site's number counts its element's sites in the structure's order.", "Spin–orbit coupling is left out, which can move the gradients at and beside Os. In our tests it moved some heavy elements' by next to nothing, and Bi's in Bi₂Se₃ by over half.", "We haven't compared a gradient at Os with measurement, so the known error doesn't cover it.", "The gradients are those of the magnetic state, whose order, uneven filling of the orbitals or slight distortion can give a site a gradient or an asymmetry that the structure's symmetry forbids. Where it makes a site's atoms differ, the largest is given. An NQR line leaves out the hyperfine field of that order, which would split it.", "The gradient at Os depends on how its open d shell is filled, which spin–orbit coupling, left out here, can change. In our tests on four salts of Fe with nearly degenerate d orbitals, the splittings were mostly 1.6 to 3 times too large.", "The remaining notes are on the crystal's structure and ground state.", "The magnetic orders were compared without spin–orbit coupling, which is strong on Os, and can change which is lowest.", "r²SCAN+U can choose the wrong magnetic order, or give one to a crystal that really has none."], "caution": "Some of these results are doubtful; see the notes after them.", "values": {"sites": {"Rb": {"Vzz_1e21_V_per_m2": -6.05, "asymmetry": 0.04, "isotope": "87Rb", "quadrupole_coupling_size_MHz": 19.5, "highest_NQR_line_MHz": 9.76}, "Co": {"Vzz_1e21_V_per_m2": 9.26, "asymmetry": 0.43, "isotope": "59Co", "quadrupole_coupling_size_MHz": 94.0, "highest_NQR_line_MHz": 19.8}, "Os": {"Vzz_1e21_V_per_m2": 4.64, "asymmetry": 0.45, "Vzz_axis": "at 21° to its shortest bond (to O)", "isotope": "189Os", "quadrupole_coupling_size_MHz": 96.6, "highest_NQR_line_MHz": 49.9}, "O1": {"Vzz_1e21_V_per_m2": 7.55, "asymmetry": 0.14, "isotope": "17O", "quadrupole_coupling_size_MHz": 4.67, "highest_NQR_line_MHz": 1.4}, "O2": {"Vzz_1e21_V_per_m2": 6.72, "asymmetry": 0.56, "isotope": "17O", "quadrupole_coupling_size_MHz": 4.16, "highest_NQR_line_MHz": 1.18}, "O3": {"Vzz_1e21_V_per_m2": 8.25, "asymmetry": 0.41, "isotope": "17O", "quadrupole_coupling_size_MHz": 5.1, "highest_NQR_line_MHz": 1.48}}}, "structure": {"cell": {"a": 8.315, "b": 5.865, "c": 8.195, "beta": 96.24}, "sites": [["Rb", "2a", 0, 0, 0], ["Co", "2c", 0, 0, 0.5], ["Os", "4i", 0.3904, 0, 0.7028], ["O", "4i", 0.2433, 0, 0.5303], ["O", "4i", 0.3251, 0, 0.898], ["O", "8j", -0.0008, 0.2439, 0.3159]], "relaxed_in": "r²SCAN+U (U = 2.3 eV on Co)", "starting_structure": "a calculated one from the Alexandria database"}, "ground_state": {"method": "r²SCAN+U", "program": "dft", "energy_above_hull_meV_per_atom": 116, "magnetic_order": "antiferromagnetic", "kind_of_order_is_decided_in_this_method": false}, "notes_on_the_results": {"notes": ["By Löwdin's projections in the DFT code, Os's d orbitals hold 5.61 electrons, and dxy + dx²−y² − (dxz + dyz)/2 − dz² is −0.01, with z along the axis of Vzz. These counts move charge from anions to cations, so they compare only between sites with like neighbours, and to about 0.03 electron. A positive imbalance makes Vzz more positive, but uneven p orbitals, which aren't counted, often outweigh it.", "At Rb, Co, O1, O2 and O3, a coarser mesh of k-points may change the gradient by up to a quarter, or by 0.04 × 10²¹ V/m² where it is small.", "The remaining notes are on the crystal's structure and ground state.", "The electrons with a U may settle in several states, and this is the lowest that a search found in this cell.", "The crystal comes out as a metal with its U, which suits insulators: a U favours moments, and an order of charges or orbitals that would open a gap can be missed."]}, "run_times": {"this_property": ["r²SCAN+U single point with electric field gradients (24 atoms, 484 k-points, spin-polarised): 6.2 min on 16 vCPUs (Intel Xeon).", "r²SCAN+U single point with electric field gradients on a coarser k-mesh as a check (24 atoms, 252 k-points, spin-polarised): 77 s on 16 vCPUs (Intel Xeon).", "r²SCAN+U single point (24 atoms, 240 k-points, spin-polarised): 40 s on 16 vCPUs (AMD EPYC).", "Together these used 2.2 vCPU-hours."]}}